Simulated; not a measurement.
{"formula": "MoRuZn", "space_group": "I4mm", "property": "plasma frequency and Fermi velocity", "method": {"name": "r²SCAN", "program": "The DFT code and BoltzTraP2 26.3.1", "known_error": "In our tests on 28 metals, its plasma frequencies missed the measured ones by 13% in the median and were mostly too high, most of all in the magnets Fe and FeSn, at 1.7 and 2.6 times the measured."}, "notes": ["BoltzTraP2 interpolated the bands from 380 irreducible k-points. The sums over the Fermi surface are at 300 K, without spin–orbit coupling. The plasma frequency is Drude's, unscreened. All electrons are taken to have one mean free path λ, which isn't calculated. Correlations that make electrons heavier are left out."], "values": {"plasma_frequency_eV": 4.13, "rms_fermi_velocity_1e5_m_per_s": 4.46, "resistivity_times_mean_free_path_1e-16_ohm_m2": 13.1, "lowest_plasma_frequency_eV": 3.35, "highest_plasma_frequency_eV": 4.47, "resistivity_times_mean_free_path_along_best_axis_1e-16_ohm_m2": 11.1, "resistivity_times_mean_free_path_along_worst_axis_1e-16_ohm_m2": 20.6}, "structure": {"cell": {"a": 3.049, "c": 9.197}, "sites": [["Mo", "2a", 0, 0, 0], ["Ru", "2a", 0, 0, 0.3467], ["Zn", "2a", 0, 0, 0.6795]], "relaxed_in": "r²SCAN", "starting_structure": "a calculated one from the Alexandria database"}, "ground_state": {"method": "r²SCAN", "program": "dft", "energy_above_hull_meV_per_atom": 81, "magnetic_order": "none"}, "notes_on_the_results": {"notes": ["The plasma frequency is 4.47 eV in the ab plane and 3.35 along c, with a root mean square of 4.13. On their own k-mesh, these sums have 0.47 states per eV and atom at the Fermi level.", "The resistivity times λ is 11.1 × 10⁻¹⁶ Ω m² in the ab plane and 20.6 along c, with a harmonic mean of 13.1."]}, "run_times": {"this_property": ["r²SCAN single point with band energies, 3 runs (3 atoms, 972 k-points): from 10 s (bands at 161 k-points) to 21 s (bands at 380 k-points) on 4 vCPUs (Intel Xeon), summing to 46 s.", "BoltzTraP2, band interpolation and Boltzmann transport, 2 runs (3 atoms, 4 bands): 6 s (161 irreducible k-points) and 6 s (380 irreducible k-points) on 4 vCPUs (AMD EPYC).", "Together these used 3.9 vCPU-minutes."]}}